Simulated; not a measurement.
{"formula": "HfRh2Ir", "space_group": "P4/mmm", "property": "optical response and colour of a metal", "method": {"name": "r²SCAN", "program": "dft", "known_error": "In our tests on 21 metals, its reflectance near 633 nm missed the measured one by 4 percentage points in the median, but by 19 to 28 in copper, TiN and AuAl₂, and in an earlier test by 38 in VN."}, "notes": ["The spectrum is that of independent particles, without local fields or spin–orbit coupling. The free electrons' damping isn't calculated, but taken as 0.1 eV. The transitions between bands are smeared by 0.1 eV, and their lifetimes, which would smooth peaks and dips, are left out.", "A reflectance is a flat surface's at normal incidence, and the colour is that of its mirror reflection in daylight. They and ε are means over polarisations. The film is free-standing and has that mean ε, and the sunlight is AM1.5G. The sphere is far smaller than the wavelength, and a value for a range is a mean over photon energy. The dip is the lowest clear local minimum from 390 to 750 nm, and its place is only rough.", "The lowest plasmon is taken as the first energy at which ε₁ rises through zero with an ε₂ under 2, or under 5 if that zero is sharp. The strongest peak of energy loss can lie far higher. Over 8 eV ε₁ often grazes zero, so the plasmon can be many eV wide, and another zero could have counted. Its energy hasn't been tested against measurement."], "structure": {"cell": {"a": 3.924, "c": 3.927}, "sites": [["Hf", "1a", 0, 0, 0], ["Rh", "2e", 0, 0.5, 0.5], ["Ir", "1c", 0.5, 0.5, 0]], "relaxed_in": "r²SCAN", "starting_structure": "a calculated one from the Alexandria database"}, "values": {"unscreened_plasma_energy_of_free_electrons_eV": 6.19, "least_unscreened_plasma_energy_over_polarisations_eV": 5.98, "polarisation_of_plasmon_and_onset": "none, as they are those of the mean ε", "lowest_plasmon_eV": 19.35, "interband_onset_eV": null, "reflectance_percent": {"450 nm": 51, "550 nm": 51, "633 nm": 63, "650 nm": 62}, "permittivity_at_633_nm": {"ε1": -7.1, "ε2": 24}, "dip_in_reflectance": {"wavelength_nm": 500, "reflectance_percent": 37}, "interband_ε2": {"0.5 eV": 31, "0.75 eV": 38, "1 eV": 44, "1.25 eV": 46, "1.5 eV": 34, "2 eV": 22, "3 eV": 25, "5 eV": 13}, "plasmonic_quality_−ε1/ε2_at_633_nm": 0.3, "colour_CIELAB": {"L*": 78, "a*": 13, "b*": 4, "C*": 14}, "sunlight_absorbed_by_an_opaque_piece_percent": 37, "daylight_through_a_10_nm_film_percent": 29, "width_of_hyperbolic_range_eV": 0.0, "absorption_of_a_small_sphere_in_water_um2_per_um3": {"400 to 700 nm": 12, "700 to 1350 nm": 3.7}, "mean_interband_ε2_from_800_to_2500_nm": 39}, "ground_state": {"method": "r²SCAN", "program": "dft", "energy_above_hull_meV_per_atom": 1, "magnetic_order": "none"}, "notes_on_the_results": {"notes": ["The free electrons' plasma energy is 6.19 eV (6.0 across c and 6.6 along c). The mean ε₁ first rises through zero at 2.34 eV, but with an ε₂ of 12 that is too damped to count as a plasmon. The lowest zero that is sharp, or has little loss, is the plasmon at 19.35 eV.", "Up to 8 eV, the mean ε₂ of the transitions between bands has local peaks of 49 at 1.1 eV and 26 at 2.9 eV. It is already over 1 at 0.3 eV, the lowest energy that is looked at, so no onset is given. A clear window, in which it stays under 1 just above the plasmon, is looked for only where the plasmon lies under 5 eV.", "Between 0.5 and 5 eV, a small sphere of it in water absorbs with its most prominent peak at 2.33 eV, where its cross-section for each volume is 19 μm² per μm³ and ε is −2.0 + 12i for the polarisation that absorbs most. By 5 eV that cross-section has risen further, to 34. The sphere's plasmon needs ε₁ near −3.5 and a small ε₂.", "From 3.61 eV to 4.03 eV, ε₁ is negative for one polarisation and positive for another, and that is the widest of several such stretches. But to count as hyperbolic it has to be larger in size than ε₂ in both, and no such range is 0.05 eV wide. Within that stretch it comes nearest at 3.96 eV, where ε is −3.8 + 23i across c and 4.4 + 26i along c."]}, "run_times": {"this_property": ["r²SCAN single point with independent-particle optics (4 atoms, 972 k-points, 486-point k-mesh for the optics, 80 bands, k·p interpolation between the k-points): 45 s on 4 vCPUs (AMD EPYC)."]}}